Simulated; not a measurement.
{"formula": "CaGaSb", "space_group": "Cmcm", "property": "plasma frequency and Fermi velocity", "method": {"name": "r²SCAN+rVV10", "program": "The DFT code and BoltzTraP2 26.3.1", "known_error": "In our tests on 28 metals, its plasma frequencies missed the measured ones by 13% in the median and were mostly too high, most of all in the magnets Fe and FeSn, at 1.7 and 2.6 times the measured."}, "notes": ["BoltzTraP2 interpolated the bands from 600 irreducible k-points. The sums over the Fermi surface are at 300 K, without spin–orbit coupling. The plasma frequency is Drude's, unscreened. All electrons are taken to have one mean free path λ, which isn't calculated. Correlations that make electrons heavier are left out."], "caution": "Some of these results are doubtful; see the notes after them.", "structure": {"cell": {"a": 4.217, "b": 16.481, "c": 4.688}, "sites": [["Ca", "4c", 0, 0.1652, 0.25], ["Ga", "4c", 0, 0.9678, 0.25], ["Sb", "4c", 0, 0.3596, 0.25]], "relaxed_in": "r²SCAN+rVV10", "starting_structure": "a calculated one from the Alexandria database"}, "values": {"plasma_frequency_eV": 1.27, "rms_fermi_velocity_1e5_m_per_s": 4.53, "resistivity_times_mean_free_path_1e-16_ohm_m2": 149, "lowest_plasma_frequency_eV": 0.82, "highest_plasma_frequency_eV": 1.81, "resistivity_times_mean_free_path_along_best_axis_1e-16_ohm_m2": 82.5, "resistivity_times_mean_free_path_along_worst_axis_1e-16_ohm_m2": 352}, "ground_state": {"method": "r²SCAN+rVV10", "program": "dft", "energy_above_hull_meV_per_atom": 0, "magnetic_order": "none"}, "notes_on_the_results": {"notes": ["The plasma frequency is 1.81 eV along c, 0.97 along b and 0.82 along a, with a root mean square of 1.27. On their own k-mesh, these sums have 0.082 states per eV and atom at the Fermi level.", "The resistivity times λ is 82.5 × 10⁻¹⁶ Ω m² along c, 194 along b and 352 along a, with a harmonic mean of 149.", "In this method it has few carriers, whose number rests on a slight overlap of the bands, so these figures are only rough."]}, "run_times": {"this_property": ["r²SCAN+rVV10 single point with band energies (6 atoms, 280 k-points, bands at 96 k-points): 17 s on 4 vCPUs (AMD EPYC).", "r²SCAN+rVV10 single point with band energies, 4 runs (6 atoms, 280 k-points): from 10 s (bands at 239 k-points) to 14 s (bands at 600 k-points) on 16 vCPUs (AMD EPYC), summing to 49 s.", "BoltzTraP2, band interpolation and Boltzmann transport, 3 runs (6 atoms, 4 bands): from 2 s (96 irreducible k-points) to 3 s (600 irreducible k-points) on 4 vCPUs (Intel Xeon), summing to 8 s.", "Together these used 15 vCPU-minutes."]}}